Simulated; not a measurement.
{"formula": "Ba3Sr3Sb2As4", "space_group": "P-62m", "property": "Mössbauer parameters", "of": {"nucleus": "121Sb"}, "method": {"name": "r²SCAN+rVV10", "program": "dft", "known_error": "In our tests its isomer shifts missed 16 measured ones by 0.5 mm/s on average, and its quadrupole couplings missed 83 measured ones of various elements, three of them Sb's, by 10% in the median."}, "notes": ["The parameters are for atoms at rest. Velocities are for the γ ray of 37.13 keV. The coupling is eQVzz, for the ground level's tabulated quadrupole moment Q of −543 mb (Stone, IAEA, INDC(NDS)-0833, 2021).", "The isomer shift is against InSb, from the density at the nucleus by a straight line that is fitted to the measured shifts of 16 sites. In our tests that line put InSb itself at +0.47 mm/s, and not at zero. How well it ranks similar crystals hasn't been tested.", "Spin–orbit coupling is left out, which can move the gradients at and beside Sb. In our tests it moved some heavy elements' by next to nothing, and Bi's in Bi₂Se₃ by over half.", "The remaining notes are on the crystal's structure and ground state.", "With spin–orbit coupling a gap in r²SCAN+rVV10 is usually too narrow, so it needn't be nearer the real one than the gap without."], "caution": "The crystal's structure or ground state is in some doubt; see the notes after the results.", "structure": {"cell": {"a": 8.626, "c": 6.579}, "sites": [["Ba", "3f", 0.3696, 0, 0], ["Sr", "3g", 0.6729, 0, 0.5], ["Sb", "2e", 0, 0, 0.2187], ["As", "4h", "1/3", "2/3", 0.307]], "relaxed_in": "r²SCAN+rVV10", "starting_structure": "a calculated one from the Open Quantum Materials Database"}, "values": {"sites": {"Sb": {"isomer_shift_mm_per_s": 0.51, "quadrupole_coupling_mm_per_s": -19.87, "Vzz_1e21_V_per_m2": 45.3, "asymmetry": 0, "Vzz_axis": "along c (towards a neighbouring Sb)"}}}, "ground_state": {"method": "r²SCAN+rVV10", "program": "dft", "energy_above_hull_meV_per_atom": 14, "magnetic_order": "none"}, "notes_on_the_results": {"notes": ["By Löwdin's projections, Sb's valence shell holds 1.53 s and 3.78 p electrons, of which the p orbital along the axis of Vzz holds 0.93 electrons, and the two across it 1.43 each on average. These counts move charge from anions to cations, so they compare only between sites with like neighbours, and to about 0.03 electron. In our tests such counts followed large changes of a gradient, but not always those of about 10%. In a few test crystals an s electron was worth about −19 mm/s of shift, and a p electron +1.", "The remaining notes are on the crystal's structure and ground state.", "In r²SCAN+rVV10, a gap as narrow as this crystal's is often half the real one, or less."]}, "run_times": {"this_property": ["r²SCAN+rVV10 single point with electric field gradients (12 atoms, 150 k-points): 28 s on 4 vCPUs (AMD EPYC).", "r²SCAN+rVV10 single point (12 atoms, 150 k-points): 41 s on 4 vCPUs (AMD EPYC).", "Together these used 4.6 vCPU-minutes."]}}